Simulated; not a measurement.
{"formula": "Mn2FeCo", "space_group": "F-43m", "property": "Bader charges", "method": {"name": "r²SCAN, with Bader's analysis of the density", "program": "our DFT code", "known_error": "In our tests on over 100 crystals, our DFT code's and VASP's mean charges of an element differed by 0.01 e in the median, and by about 0.3 e at most, in perchlorates, where our DFT code's match a calculation with all the electrons."}, "notes": ["Sites are numbered by element in the order of the structure's list, and are given only where an element's atoms differ by 0.05 e or more.", "A Bader charge is not an oxidation state: in a salt it's usually smaller, and in an alloy it also counts how the atoms share the space.", "Our own script averages the atoms' charges, and gives any maximum of the density on a bond between two like atoms of a non-metal or metalloid to those atoms.", "Electrons between the atoms, as in an electride, count as an atom's unless the density has a maximum there.", "The remaining notes are on the crystal's structure and ground state.", "r²SCAN puts the magnetic metals Cr, Fe and Co too low in energy beside many of their compounds, so one that has been made can seem unstable, most of all where that element is among its competing phases.", "r²SCAN can give a metal moments that are too large, or that the real one lacks, and can choose the wrong order.", "r²SCAN's large moments on Mn made several metals' volumes over 5% too large in our tests."], "caution": "The crystal's structure or ground state is in some doubt; see the notes after the results.", "values": {"mean_charges_e": {"Mn": 0.26, "Fe": -0.05, "Co": -0.47}, "charges_of_unlike_sites_e": {"Mn1": 0.22, "Mn2": 0.3}, "mean_basin_volumes_Å3": {"Mn": 12.1, "Fe": 12.8, "Co": 13.5}}, "structure": {"cell": {"a": 5.866}, "sites": [["Mn", "4a", 0, 0, 0], ["Mn", "4c", 0.25, 0.25, 0.25], ["Fe", "4b", 0.5, 0.5, 0.5], ["Co", "4d", 0.75, 0.75, 0.75]], "relaxed_in": "r²SCAN", "starting_structure": "a calculated one from the Alexandria database"}, "ground_state": {"method": "r²SCAN", "program": "our DFT code", "energy_above_hull_meV_per_atom": 207, "magnetic_order": "ferrimagnetic", "kind_of_order_is_decided_in_this_method": false}, "notes_on_the_results": {"notes": ["The remaining notes are on the crystal's structure and ground state.", "The crystal's relaxation moved far from the starting structure.", "The crystal's relaxation began in space group I-4m2 with 4 atoms in the primitive cell, and ended within 0.03 Å of the higher symmetry of space group F-43m.", "The magnetic order is undecided, since the lowest states are too close to rank with confidence."]}, "run_times": {"this_property": ["Our DFT code, r²SCAN single point with Bader charges (4 atoms, 16×16×16 k-mesh, spin-polarised): 60 s on 4 vCPUs (AMD EPYC)."]}}